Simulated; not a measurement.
{"formula": "CaNi2Ge2", "space_group": "I4/mmm", "property": "surface energy and work function", "of": {"face": "(0 0 1)", "termination": "half a plane of Ca, with Ge at 1.32 Å beneath it as cut"}, "method": {"name": "r²SCAN on a slab", "program": "dft", "known_error": "In our r²SCAN tests, work functions were 0.2 eV too low on average and up to 0.7 (37 faces of 16 crystals), and five elements' mean surface energies within 21% of measurement; compounds' are untested."}, "notes": ["The slab has no spin, so any moment that Ni would take up at the face is left out.", "The surface stress is rough: in our test on one face of a metal, it went from 0.8 to 1.9 N/m with the mesh and the thickness.", "The cut leaves half of one plane on each side, and a face that ends in a whole plane can have very different values.", "The cut breaks 24.5 Ca–Ge (3.15 Å), 24.5 Ca–Ni (3.22 Å) and 6.1 Ge–Ge (2.63 Å) bonds per nm², for the two new faces together.", "The slab is bare and stoichiometric. A learned potential (PET-OMat) chose its cut and starting positions, from which r²SCAN relaxed it. A reconstruction may have been missed, and no other thickness was tried."], "values": {"surface_energy_J_per_m2": 1.22, "work_function_eV": 2.39, "tensile_surface_stress_averaged_over_directions_N_per_m": 0.1, "outer_atoms_move_out_from_slab_middle_A": {"Ca": -0.36}}, "structure": {"cell": {"a": 4.044, "c": 9.999}, "sites": [["Ca", "2a", 0, 0, 0], ["Ni", "4d", 0, 0.5, 0.25], ["Ge", "4e", 0, 0, 0.3683]], "relaxed_in": "r²SCAN", "starting_structure": "a calculated one from the Materials Project", "slab": {"atoms": 30, "thickness_A": 15.0, "surface_cell": {"a": 4.04, "b": 8.09, "gamma": 90.0}}}, "ground_state": {"method": "r²SCAN", "program": "dft", "energy_above_hull_meV_per_atom": 0, "magnetic_order": "none"}, "notes_on_the_results": {"notes": ["Another cut of this face gives 1.19 J/m², as the mean of its two sides."]}, "run_times": {"this_property": ["The learned potential PET-OMat, first guess at the structure, which DFT may not use (5 atoms): 12 s on 4 vCPUs (Intel Xeon).", "The learned potential PET-OMat, screening and relaxations of candidate slabs, 3 runs (at most 112 atoms): from 55 s (1 face) to 2.8 min (12 faces) on 16 vCPUs (AMD EPYC), summing to 5.0 min.", "r²SCAN relaxation in a fixed cell, 2 runs (cell with vacuum): 30 s (15 atoms, 81 k-points, 4 steps) and 4.4 min (30 atoms, 45 k-points, 5 steps) on 4 vCPUs (Intel Xeon).", "r²SCAN relaxation in a fixed cell (30 atoms, 45 k-points, cell with vacuum, 4 steps): 4 s on one H100 GPU.", "r²SCAN relaxation in a fixed cell, 2 runs (cell with vacuum): 61 s (20 atoms, 81 k-points, 4 steps) and 88 s (40 atoms, 36 k-points, 5 steps) on 16 vCPUs.", "r²SCAN single point, 4 runs: from 45 s (10 atoms, 1,512 k-points) to 93 s (40 atoms, 84 k-points, cell with vacuum) on 16 vCPUs (AMD EPYC), summing to 4.4 min.", "r²SCAN single point, 6 runs: from 20 s (5 atoms, 2,548 k-points) to 93 s (30 atoms, 98 k-points, cell with vacuum) on 4 vCPUs, summing to 5.8 min.", "Together these used 3.9 vCPU-hours and 4 s of an H100.", "These runs were for 5 cuts of its faces together."]}}